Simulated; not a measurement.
{"material": "amorphous SiO₂/largely crystalline HfO₂ with an oxide layer of 75% Al and 25% Eu", "family": "dipole layers between amorphous silica and largely crystalline hafnia", "design": {"dopant": "Eu", "codopant": "Al", "share": 75}, "added_cations_1e14_per_cm2": {"Al": 5.44, "Eu": 1.81}, "method": "Learned potentials made this structure. NEP89 quenched the two films, and PET-MAD relaxed them, and then, with every mass set to 25 u, melted the middle of the stack at 5000 K, held it at 3200 K for 4.5 ps, cooled it to 1400 K in 9 ps and then to 100 K, and relaxed it. r²SCAN in VASP at 420 eV (PAW, Γ point, dipole correction) then relaxed it for up to 12 steps, towards 0.12 eV/Å. Atoms tagged 0 stayed where the potentials put them, and those tagged 2 moved as one body. A threshold shift is the vacuum step of a blank, which is the same stack with a layer of HfO₂, less this stack's. The learned potential is poor for open 4f shells, so it melted Y in place of Eu, and only the DFT relaxation tells the two apart. There Eu is trivalent, with its 4f electrons held in the core, so their levels are left out of the gap. Our DFT code has no PAW file of Eu, Gd or Yb with 4f in the core, so VASP calculated these cells. The undoped ones are our DFT code's.", "check_against_measurements": "This method missed its check: for six elements, differences between mean shifts were 0.32 V off, where 0.25 was allowed and predicting no change gives 0.44. That supports a large change's direction, and not its size. The other quantities are unchecked. Measured with Al alone, in other stacks: +40 mV for each 10¹⁴/cm² (Suarez-Segovia et al., IEEE Electron Device Letters), and +0.12 V for 0.56 nm of its oxide (Zheng et al., IEEE Transactions on Electron Devices, 2022). No measured shift was compared for Eu.", "limits": "There is no silicon channel, gate metal or fixed charge, and the layer was put at the interface by hand. The potentials have no explicit long-range electrostatics. PET-MAD's energies favour large dipoles more than r²SCAN's do, so it probably exaggerates differences between layers. The slab's free faces can set its gap. The melt's height is fixed by an assumed volume for each oxide, which the added thickness mostly repeats.", "note": "This is one small glass. Its step scatters from glass to glass by 0.6 to 1.2 V, depending on the layer, so only the mean of many is a prediction. A state's shares are of its weight inside VASP's PAW spheres, and another division would give other shares.", "zero_of_the_shifts": "The blank only adds HfO₂ to HfO₂, which should shift nothing, yet its vacuum step lies 0.26 ± 0.05 V from that of the stack with no layer, for an unknown cause. So the zero of these shifts is unsure by about that much, and those from the blank were mostly more negative than the measured ones.", "threshold_shift_of_all_cells_V": {"mean": 0.061, "standard_error": 0.088, "cells": 125, "mean_from_the_stack_with_no_layer": 0.329}, "r2SCAN": {"vacuum_step_hafnia_less_silica_eV": -0.746, "slab_gap_eV": 4.054, "highest_filled_state_shares": {"Si": 0.0, "O": 0.96, "Hf": 0.03, "Al": 0.0, "Eu": 0.0}, "lowest_empty_state_shares": {"Si": 0.01, "O": 0.15, "Hf": 0.84, "Al": 0.0, "Eu": 0.0}, "threshold_shift_V": 0.125, "largest_force_left_eV_per_angstrom": 0.465, "dopants": {"Al": {"effective_coordination_number": 3.98, "oxygen_bond_angstrom": 1.782, "share_of_its_oxygens_on_Si": 0.59, "share_of_its_oxygens_on_Hf": 0.41}, "Eu": {"effective_coordination_number": 5.55, "oxygen_bond_angstrom": 2.297, "share_of_its_oxygens_on_Si": 0.54, "share_of_its_oxygens_on_Hf": 0.62}}, "Si_O_Si_bridges": 37, "oxygens_on_one_Si": 21, "O_O_bonds": 0}, "structure_from_the_learned_potentials": {"cell_angstrom": [10.5, 10.5, 29.0], "elements": "Si O O Si Si O O O O Si O O O Si O Si O Si O O O O Si O Si Si Si Si O O Si O O O Si Si Si Si O O O O Si O O O Si O O O O O O O O Si O O O O O O O O O Si O Si O Si O Si O O O Hf O O Hf O Hf Hf Hf O O Hf Hf O Hf O O O Hf O Hf O O O O O Hf Hf O O Hf O Hf O O O O O O Hf Hf O O Hf O O O O O Hf O Hf O O O Hf O Hf O O O Hf Hf O O Hf O O O O Al O O Eu O Al O O O Al O O O Eu Al O Al Al O O", "tags": "01111010111010101101110001110011001101001000010100111111110111100010000121221121212121122221121111212221221111211112212212112222221221121211212111111111111111111111", "positions_angstrom": [[6.169, 8.598, 8.597], [10.464, 0.18, 11.732], [10.074, 3.13, 9.932], [8.912, 0.305, 11.395], [8.092, 5.4, 12.77], [3.147, 6.063, 6.838], [3.046, 7.419, 11.066], [7.966, 6.501, 6.094], [5.414, 8.104, 9.954], [8.164, 8.459, 12.735], [0.307, 3.922, 14.886], [3.481, 0.656, 8.258], [6.78, 4.462, 12.564], [1.668, 5.991, 7.528], [7.361, 9.493, 13.761], [1.436, 3.488, 6.229], [1.838, 1.798, 14.728], [6.351, 2.137, 16.34], [7.749, 8.847, 8.788], [4.432, 5.008, 13.736], [5.093, 1.244, 10.247], [1.671, 8.894, 13.125], [9.06, 3.06, 6.574], [9.16, 4.525, 7.219], [2.323, 1.757, 8.445], [0.032, 3.976, 11.262], [5.163, 4.614, 12.372], [1.741, 6.5, 10.618], [2.502, 4.258, 5.216], [5.231, 5.897, 5.438], [9.196, 8.258, 9.013], [9.272, 4.89, 11.732], [0.892, 1.212, 8.967], [1.892, 6.64, 9.008], [4.713, 7.415, 11.275], [0.616, 2.651, 14.017], [6.396, 6.218, 6.582], [0.525, 7.716, 13.044], [6.425, 4.864, 7.519], [9.197, 1.808, 7.608], [9.621, 8.408, 13.416], [5.918, 7.503, 7.438], [6.14, 3.351, 6.942], [2.119, 2.193, 6.893], [5.834, 2.175, 8.012], [2.982, 2.754, 9.562], [3.899, 4.96, 5.865], [0.586, 7.394, 11.405], [10.445, 3.09, 5.634], [4.702, 3.563, 6.193], [0.819, 6.562, 14.077], [2.852, 0.968, 11.481], [1.324, 4.975, 10.937], [0.579, 2.983, 12.425], [5.02, 5.834, 11.288], [3.816, 2.086, 10.874], [4.443, 3.279, 11.765], [8.768, 0.843, 9.869], [7.493, 2.953, 6.06], [7.458, 1.788, 15.283], [0.008, 9.009, 9.283], [8.293, 9.253, 11.316], [2.805, 4.282, 16.221], [9.209, 6.753, 8.426], [0.376, 6.528, 6.607], [5.028, 0.92, 8.676], [8.151, 1.156, 12.502], [9.854, 1.72, 9.09], [5.696, 10.062, 8.176], [9.309, 6.097, 6.977], [1.32, 4.409, 7.589], [4.846, 7.318, 16.356], [7.366, 10.121, 21.966], [1.859, 6.282, 19.223], [2.113, 2.385, 23.732], [5.617, 3.756, 22.257], [4.58, 8.098, 17.808], [5.913, 8.119, 15.501], [3.868, 6.34, 23.36], [2.23, 8.754, 20.038], [2.116, 3.755, 22.259], [5.71, 9.959, 18.458], [9.116, 9.007, 22.259], [5.552, 0.946, 19.92], [5.619, 5.195, 23.783], [7.233, 2.162, 19.661], [0.437, 7.522, 19.711], [7.365, 7.595, 21.775], [0.368, 6.342, 23.36], [0.363, 7.594, 21.775], [9.116, 7.636, 23.733], [5.454, 8.779, 20.133], [1.673, 10.253, 18.515], [5.618, 10.445, 23.782], [2.246, 4.507, 18.128], [1.316, 1.658, 17.462], [5.709, 3.53, 20.1], [7.565, 0.495, 18.617], [2.113, 7.635, 23.735], [9.438, 6.201, 19.593], [2.115, 9.006, 22.261], [7.368, 6.341, 23.359], [3.861, 7.594, 21.776], [1.98, 1.011, 20.07], [0.366, 1.092, 23.357], [0.366, 10.119, 21.969], [0.376, 2.38, 19.584], [5.28, 5.726, 16.456], [10.214, 0.538, 19.094], [3.66, 0.224, 18.322], [0.362, 2.343, 21.773], [9.531, 10.46, 16.339], [10.035, 1.445, 14.437], [5.726, 4.725, 18.414], [7.57, 7.179, 19.633], [9.116, 10.445, 23.783], [3.86, 2.343, 21.774], [2.708, 9.024, 14.823], [0.368, 4.871, 21.97], [2.117, 10.444, 23.783], [7.332, 8.494, 18.123], [5.614, 2.386, 23.728], [2.158, 3.512, 20.052], [3.935, 7.276, 19.638], [2.119, 5.193, 23.784], [3.867, 1.092, 23.358], [9.114, 2.386, 23.729], [3.867, 4.87, 21.969], [5.614, 7.636, 23.731], [9.117, 3.757, 22.257], [0.197, 4.004, 18.318], [7.367, 1.093, 23.356], [3.866, 10.119, 21.969], [9.07, 8.69, 20.128], [3.924, 5.561, 18.563], [5.616, 9.007, 22.258], [3.76, 1.878, 19.755], [7.362, 2.346, 21.772], [9.006, 3.095, 20.096], [9.036, 9.717, 18.077], [9.118, 5.195, 23.783], [5.772, 6.258, 19.869], [7.367, 4.872, 21.967], [10.017, 6.017, 16.702], [0.511, 0.882, 15.923], [5.044, 8.251, 12.604], [7.595, 5.473, 18.27], [3.402, 1.712, 16.326], [5.162, 3.05, 15.664], [10.2, 5.535, 15.054], [6.82, 2.964, 17.716], [3.88, 3.035, 18.151], [1.825, 10.087, 16.225], [9.39, 5.222, 18.076], [0.37, 8.695, 18.107], [8.645, 5.476, 14.245], [5.567, 0.792, 16.806], [1.602, 9.841, 10.928], [4.315, 4.612, 15.395], [3.397, 7.376, 15.604], [8.37, 0.852, 14.203], [5.647, 9.053, 14.064], [7.655, 6.97, 12.368], [4.273, 10.09, 14.522]]}, "structure_after_r2SCAN": {"cell_angstrom": [10.5, 10.5, 29.0], "elements": "Si O O Si Si O O O O Si O O O Si O Si O Si O O O O Si O Si Si Si Si O O Si O O O Si Si Si Si O O O O Si O O O Si O O O O O O O O Si O O O O O O O O O Si O Si O Si O Si O O O Hf O O Hf O Hf Hf Hf O O Hf Hf O Hf O O O Hf O Hf O O O O O Hf Hf O O Hf O Hf O O O O O O Hf Hf O O Hf O O O O O Hf O Hf O O O Hf O Hf O O O Hf Hf O O Hf O O O O Al O O Eu O Al O O O Al O O O Eu Al O Al Al O O", "tags": "01111010111010101101110001110011001101001000010100111111110111100010000121221121212121122221121111212221221111211112212212112222221221121211212111111111111111111111", "positions_angstrom": [[6.169, 8.598, 8.597], [10.561, -0.032, 11.697], [10.038, 3.148, 9.853], [9.017, 0.107, 11.368], [8.161, 5.281, 12.767], [3.147, 6.063, 6.838], [3.074, 7.199, 11.07], [7.966, 6.501, 6.094], [5.382, 8.039, 9.917], [8.121, 8.288, 12.632], [0.487, 3.884, 14.544], [3.481, 0.656, 8.258], [6.864, 4.318, 12.598], [1.668, 5.991, 7.528], [7.27, 9.212, 13.681], [1.436, 3.488, 6.229], [1.841, 1.524, 14.534], [6.342, 1.737, 16.177], [7.749, 8.847, 8.788], [4.489, 4.847, 13.692], [5.107, 1.184, 10.247], [1.706, 8.775, 13.004], [9.06, 3.06, 6.574], [9.16, 4.525, 7.219], [2.323, 1.757, 8.445], [0.067, 3.852, 11.224], [5.26, 4.498, 12.342], [1.749, 6.353, 10.597], [2.502, 4.258, 5.216], [5.231, 5.897, 5.438], [9.176, 8.233, 9.126], [9.348, 4.764, 11.762], [0.892, 1.212, 8.967], [1.892, 6.64, 9.008], [4.737, 7.244, 11.204], [0.656, 2.46, 13.883], [6.396, 6.218, 6.582], [0.502, 7.67, 12.956], [6.425, 4.864, 7.519], [9.197, 1.808, 7.608], [9.583, 8.303, 13.322], [5.918, 7.503, 7.438], [6.14, 3.351, 6.942], [2.119, 2.193, 6.893], [5.834, 2.175, 8.012], [3.013, 2.736, 9.559], [3.899, 4.96, 5.865], [0.565, 7.195, 11.384], [10.445, 3.09, 5.634], [4.702, 3.563, 6.193], [0.904, 6.708, 14.191], [2.872, 0.939, 11.476], [1.372, 4.823, 10.9], [0.57, 2.715, 12.264], [5.139, 5.686, 11.216], [3.837, 2.041, 10.866], [4.511, 3.19, 11.744], [8.837, 0.789, 9.905], [7.493, 2.953, 6.06], [7.476, 1.52, 15.142], [0.034, 8.962, 9.253], [8.392, 9.027, 11.174], [2.799, 3.923, 16.064], [9.209, 6.753, 8.426], [0.376, 6.528, 6.607], [5.028, 0.92, 8.676], [8.246, 0.775, 12.563], [9.854, 1.72, 9.09], [5.696, 10.062, 8.176], [9.309, 6.097, 6.977], [1.32, 4.409, 7.589], [4.878, 6.846, 16.205], [7.35, 9.584, 21.723], [1.842, 5.799, 19.002], [2.097, 1.848, 23.489], [5.601, 3.22, 22.014], [4.597, 7.616, 17.652], [5.921, 7.7, 15.372], [3.852, 5.803, 23.116], [2.18, 8.255, 19.8], [2.1, 3.218, 22.016], [5.707, 9.471, 18.244], [9.1, 8.47, 22.016], [5.53, 0.45, 19.66], [5.603, 4.658, 23.54], [7.21, 1.648, 19.45], [0.404, 7.026, 19.456], [7.349, 7.058, 21.532], [0.352, 5.805, 23.116], [0.348, 7.057, 21.532], [9.1, 7.1, 23.489], [5.466, 8.288, 19.911], [1.655, 9.755, 18.298], [5.602, 9.908, 23.539], [2.251, 4.02, 17.942], [1.31, 1.218, 17.275], [5.7, 3.021, 19.897], [7.576, -0.007, 18.399], [2.097, 7.098, 23.491], [9.419, 5.688, 19.468], [2.1, 8.469, 22.018], [7.352, 5.805, 23.116], [3.845, 7.057, 21.533], [1.95, 0.497, 19.83], [0.35, 0.556, 23.114], [0.35, 9.583, 21.726], [0.362, 1.867, 19.354], [5.334, 5.269, 16.341], [10.188, 0.049, 18.774], [3.642, -0.295, 18.076], [0.346, 1.806, 21.53], [9.406, 10.081, 15.943], [10.013, 1.4, 14.454], [5.742, 4.26, 18.253], [7.569, 6.704, 19.407], [9.1, 9.908, 23.54], [3.844, 1.806, 21.53], [2.566, 8.439, 14.768], [0.352, 4.334, 21.727], [2.101, 9.907, 23.54], [7.348, 8.023, 17.886], [5.598, 1.85, 23.485], [2.139, 2.982, 19.834], [3.923, 6.772, 19.43], [2.103, 4.657, 23.541], [3.851, 0.556, 23.114], [9.098, 1.85, 23.485], [3.851, 4.333, 21.726], [5.598, 7.099, 23.488], [9.101, 3.22, 22.014], [0.19, 3.497, 18.118], [7.351, 0.556, 23.112], [3.85, 9.582, 21.726], [9.064, 8.198, 19.87], [3.92, 5.05, 18.418], [5.6, 8.47, 22.015], [3.734, 1.366, 19.519], [7.346, 1.809, 21.529], [8.993, 2.561, 19.858], [9.011, 9.251, 17.773], [9.102, 4.658, 23.54], [5.782, 5.79, 19.648], [7.351, 4.335, 21.724], [10.187, 5.648, 16.714], [0.499, 0.576, 15.731], [5.034, 8.054, 12.538], [7.616, 5.009, 18.057], [3.437, 1.137, 16.068], [5.137, 2.635, 15.503], [10.333, 5.418, 15.014], [6.792, 2.508, 17.574], [3.862, 2.531, 17.94], [1.69, 9.66, 16.022], [9.398, 4.725, 17.942], [0.321, 8.235, 17.852], [8.775, 5.495, 14.213], [5.637, 0.326, 16.595], [1.748, 9.732, 10.816], [4.314, 4.214, 15.27], [3.399, 6.857, 15.528], [8.498, 0.481, 14.289], [5.583, 8.746, 14.041], [7.677, 6.791, 12.247], [4.115, 9.6, 14.572]]}, "run_times": ["melt and quench of 2 cells with the learned potential PET-MAD, 64 runs (164 atoms): 3,118 to 6,490 s each on 4 vCPUs (AMD EPYC).", "r²SCAN relaxation in VASP, 128 runs (164 atoms): 824 to 10,440 s each on 16 vCPUs (AMD EPYC, Intel Xeon).", "HSE06 single point in VASP, 4 runs (164 atoms): 1,146 to 2,116 s each on 16 vCPUs (AMD EPYC)."]}